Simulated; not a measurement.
{"formula": "Nb2V2GeSi", "space_group": "P4mm", "property": "electric field gradients and quadrupole couplings", "method": {"name": "r²SCAN", "program": "dft", "known_error": "In our tests on 74 crystals, none a known magnet or with a U, 83 quadrupole couplings lay typically 10% from the measured ones, but small ones can be far off, and in four salts with nearly degenerate d orbitals Fe's Mössbauer splittings were mostly 1.6 to 3 times too large."}, "notes": ["The gradients are for atoms at rest. Vzz is the tensor's principal value of largest size. A coupling is the size of eQVzz/h, for the isotope's tabulated quadrupole moment Q (Stone, IAEA, INDC(NDS)-0833, 2021). A site's number counts its element's sites in the structure's order.", "The gradients are those of the magnetic state, whose order, uneven filling of the orbitals or slight distortion can give a site a gradient or an asymmetry that the structure's symmetry forbids. Where it makes a site's atoms differ, the largest is given. An NQR line leaves out the hyperfine field of that order, which would split it."], "caution": "Some of these results are doubtful; see the notes after them.", "structure": {"cell": {"a": 3.566, "c": 7.074}, "sites": [["Nb", "1a", 0, 0, 0], ["Nb", "1b", 0.5, 0.5, 0.2766], ["V", "2c", 0.5, 0, 0.6476], ["Ge", "1a", 0, 0, 0.385], ["Si", "1b", 0.5, 0.5, 0.8996]], "relaxed_in": "r²SCAN", "starting_structure": "a calculated one from the Open Quantum Materials Database"}, "values": {"sites": {"Nb1": {"Vzz_1e21_V_per_m2": -5.01, "asymmetry": 0.0, "Vzz_axis": "along c (towards a neighbouring Ge)", "isotope": "93Nb", "quadrupole_coupling_size_MHz": 38.7, "highest_NQR_line_MHz": 6.45}, "Nb2": {"Vzz_1e21_V_per_m2": -5.86, "asymmetry": 0.0, "Vzz_axis": "along c (towards a neighbouring Si)", "isotope": "93Nb", "quadrupole_coupling_size_MHz": 45.4, "highest_NQR_line_MHz": 7.56}, "V": {"Vzz_1e21_V_per_m2": 1.46, "asymmetry": 0.37, "isotope": "51V", "quadrupole_coupling_size_MHz": 1.83, "highest_NQR_line_MHz": 0.387}, "Ge": {"Vzz_1e21_V_per_m2": -1.63, "asymmetry": 0.0, "isotope": "73Ge", "quadrupole_coupling_size_MHz": 7.73, "highest_NQR_line_MHz": 1.29}, "Si": {"Vzz_1e21_V_per_m2": -1.13, "asymmetry": 0.0}}}, "ground_state": {"method": "r²SCAN", "program": "dft", "energy_above_hull_meV_per_atom": 26, "magnetic_order": "antiferromagnetic", "kind_of_order_is_decided_in_this_method": false}, "notes_on_the_results": {"notes": ["By Löwdin's projections, Nb1's d orbitals hold 4.42 electrons, and dxy + dx²−y² − (dxz + dyz)/2 − dz² is −0.06, with z along the axis of Vzz; Nb2's d orbitals hold 4.41 electrons, and dxy + dx²−y² − (dxz + dyz)/2 − dz² is −0.13, with z along the axis of Vzz. These counts move charge from anions to cations, so they compare only between sites with like neighbours, and to about 0.03 electron. A positive imbalance makes Vzz more positive, but uneven p orbitals, which aren't counted, often outweigh it.", "At V, Ge and Si, a coarser mesh of k-points may change the gradient by up to a quarter, or by 0.04 × 10²¹ V/m² where it is small.", "The remaining notes are on the crystal's structure and ground state.", "The magnetic order is undecided, since the lowest states are too close to rank with confidence. Only some starts reach its moments, and DFT often gives such a metal moments that the real one lacks, so this one's may not be real."]}, "run_times": {"this_property": ["r²SCAN single point with electric field gradients, 2 runs (6 atoms, spin-polarised): 76 s (1,944 k-points) and 2.2 min (4,096 k-points) on 16 vCPUs (AMD EPYC).", "r²SCAN single point (6 atoms, 968 k-points, spin-polarised): 2.5 min on 4 vCPUs (AMD EPYC).", "Together these used 66 vCPU-minutes."]}}